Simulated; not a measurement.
{"material": "amorphous Ge₀.₈Ta₀.₂O₂.₁ on 4H-SiC", "family": "amorphous insulators on GaN and silicon carbide", "design": {"channel": "4H-SiC", "host": "Ge", "guest": "Ta", "share": 0.2, "nitrogen": 0}, "what": "one periodic stack of amorphous Ge₀.₈Ta₀.₂O₂.₁ and 4H-SiC(0001), with two interfaces", "formula": "Ta6C120Ge24H24O75Si120", "method": "Quenched from the melt with the learned potential PET-MAD, and partly relaxed in r²SCAN with the channel's inner planes held. The barriers use this stack's line-up, HSE06 edges for the channel, and dielectric-dependent PBE0 edges for the vibrating glass. The channel is two mirrored halves, whose backs are capped with hydrogen and face each other across a gap.", "check_against_measurements": {"summary": "Barriers for holes were compared with 18 photoemission values from three groups, mostly of simple oxides on GaN. A change of insulator within one group's values was 0.63 eV off, against 1.03 eV for predicting no change, but among the metal oxides alone it was hardly better than predicting no change. Barriers for electrons failed the same check (1.6 eV off, no better than no change), and oxynitrides, the interface's own dipole and the other properties are unchecked.", "properties": {"barrier for holes": {"bar": "missed, with an error in a change of 0.63 eV, where 0.5 was allowed and predicting no change gives 1.03", "least_change_taken_as_resolved": "0.65 eV"}}, "failed": {"barrier for electrons": "an error in a change of 1.63 eV, against a bar of 0.50 and 1.60 for predicting no change"}}, "known_limit": "Against 12 measured cases on GaN and SiC, ten of this method's conduction edges were within about 0.8 eV, as often high as low. MgO's was about 3 eV too low, and that of an oxide of Al and Ti 1.5 eV too high. So a change in the barrier for electrons between insulators was no better than predicting none.", "caveats": ["By our own rule, a cell is partly crystallised if its cations' strongest Bragg peak is over half a perfect crystal's. Glassy ones have 0.15 to 0.4 of it, and some lie between.", "The hybrid's gaps of these glasses can miss those of real films by about 2 eV either way. Silica's is 9.9 eV against a measured 8.9 (Afanas'ev and Stesmans, 2000), and MgO's barriers on GaN are 2.3 eV for holes and 0.1 for electrons, against a measured 1.2 and 2.8 (Supardan and colleagues, 2019)."], "quench_ps": 14.1, "partly_crystallised": false, "strongest_bragg_peak_of_the_cations": 0.25, "barriers_ev": {"electrons": 0.593, "holes": 3.013}, "r2scan_gap_at_one_k_point_ev": 1.579, "largest_force_left_ev_angstrom": 0.1, "structure_from_learned_potential": {"lattice_angstrom": [[9.228, 5.328, 0.0], [-9.228, 5.328, 0.0], [0.0, 0.0, 45.027]], "sites_fractional": [["Si", 0.0002, 0.5038, 0.6095], ["Si", 0.165, 0.8394, 0.609], ["Si", 0.0047, 0.0078, 0.6081], ["Si", 0.1641, 0.335, 0.6087], ["Si", 0.3312, 0.6679, 0.6086], ["Si", 0.3425, 0.1744, 0.6098], ["Si", 0.5023, 0.5036, 0.6079], ["Si", 0.6669, 0.8327, 0.6068], ["Si", 0.4987, 0.9992, 0.6069], ["Si", 0.674, 0.3414, 0.6071], ["Si", 0.8319, 0.6711, 0.6078], ["Si", 0.8279, 0.1649, 0.6082], ["C", 0.1662, 0.6708, 0.5955], ["C", 0.3334, 0.0035, 0.595], ["C", 0.1728, 0.1728, 0.595], ["C", 0.3318, 0.5009, 0.5954], ["C", 0.4988, 0.832, 0.5941], ["C", 0.5045, 0.3382, 0.5945], ["C", 0.6661, 0.6678, 0.5929], ["C", 0.8343, 0.0023, 0.5945], ["C", 0.6653, 0.1682, 0.594], ["C", 0.8389, 0.5079, 0.5938], ["C", 0.9996, 0.8382, 0.5948], ["C", 0.9968, 0.334, 0.5954], ["Si", 0.1662, 0.6673, 0.5531], ["Si", 0.333, 0.0007, 0.5529], ["Si", 0.1682, 0.168, 0.5529], ["Si", 0.3329, 0.5, 0.5529], ["Si", 0.4994, 0.8325, 0.5524], ["Si", 0.5005, 0.334, 0.5527], ["Si", 0.6666, 0.6665, 0.552], ["Si", 0.8336, 0.0004, 0.5526], ["Si", 0.6665, 0.1669, 0.5524], ["Si", 0.8347, 0.5017, 0.5524], ["Si", 0.9998, 0.834, 0.5528], ["Si", 0.9991, 0.3333, 0.553], ["C", 0.1667, 0.5, 0.5388], ["C", 0.3333, 0.8333, 0.5388], ["C", 0.1667, 1.0, 0.5388], ["C", 0.3333, 0.3333, 0.5388], ["C", 0.5, 0.6667, 0.5388], ["C", 0.5, 0.1667, 0.5388], ["C", 0.6667, 0.5, 0.5388], ["C", 0.8333, 0.8333, 0.5388], ["C", 0.6667, 1.0, 0.5388], ["C", 0.8333, 0.3333, 0.5388], ["C", 0.0, 0.6667, 0.5388], ["C", 0.0, 0.1667, 0.5388], ["Si", 0.1667, 0.5, 0.4968], ["Si", 0.3333, 0.8333, 0.4968], ["Si", 0.1667, 1.0, 0.4968], ["Si", 0.3333, 0.3333, 0.4968], ["Si", 0.5, 0.6667, 0.4968], ["Si", 0.5, 0.1667, 0.4968], ["Si", 0.6667, 0.5, 0.4968], ["Si", 0.8333, 0.8333, 0.4968], ["Si", 0.6667, 1.0, 0.4968], ["Si", 0.8333, 0.3333, 0.4968], ["Si", 0.0, 0.6667, 0.4968], ["Si", 0.0, 0.1667, 0.4968], ["C", 0.1667, 0.6667, 0.4828], ["C", 0.3333, 0.0, 0.4828], ["C", 0.1667, 0.1667, 0.4828], ["C", 0.3333, 0.5, 0.4828], ["C", 0.5, 0.8333, 0.4828], ["C", 0.5, 0.3333, 0.4828], ["C", 0.6667, 0.6667, 0.4828], ["C", 0.8333, 0.0, 0.4828], ["C", 0.6667, 0.1667, 0.4828], ["C", 0.8333, 0.5, 0.4828], ["C", 0.0, 0.8333, 0.4828], ["C", 0.0, 0.3333, 0.4828], ["Si", 0.1667, 0.6667, 0.4409], ["Si", 0.3333, 0.0, 0.4409], ["Si", 0.1667, 0.1667, 0.4409], ["Si", 0.3333, 0.5, 0.4409], ["Si", 0.5, 0.8333, 0.4409], ["Si", 0.5, 0.3333, 0.4409], ["Si", 0.6667, 0.6667, 0.4409], ["Si", 0.8333, 0.0, 0.4409], ["Si", 0.6667, 0.1667, 0.4409], ["Si", 0.8333, 0.5, 0.4409], ["Si", 0.0, 0.8333, 0.4409], ["Si", 0.0, 0.3333, 0.4409], ["C", 1.0, 0.5, 0.427], ["C", 0.1667, 0.8333, 0.427], ["C", 0.0, 0.0, 0.427], ["C", 0.1667, 0.3333, 0.427], ["C", 0.3333, 0.6667, 0.427], ["C", 0.3333, 0.1667, 0.427], ["C", 0.5, 0.5, 0.427], ["C", 0.6667, 0.8333, 0.427], ["C", 0.5, 1.0, 0.427], ["C", 0.6667, 0.3333, 0.427], ["C", 0.8333, 0.6667, 0.427], ["C", 0.8333, 0.1667, 0.427], ["Si", 1.0, 0.5, 0.3849], ["Si", 0.1667, 0.8333, 0.3849], ["Si", 0.0, 0.0, 0.3849], ["Si", 0.1667, 0.3333, 0.3849], ["Si", 0.3333, 0.6667, 0.3849], ["Si", 0.3333, 0.1667, 0.3849], ["Si", 0.5, 0.5, 0.3849], ["Si", 0.6667, 0.8333, 0.3849], ["Si", 0.5, 1.0, 0.3849], ["Si", 0.6667, 0.3333, 0.3849], ["Si", 0.8333, 0.6667, 0.3849], ["Si", 0.8333, 0.1667, 0.3849], ["C", 0.1667, 0.6667, 0.3709], ["C", 0.3333, 0.0, 0.3709], ["C", 0.1667, 0.1667, 0.3709], ["C", 0.3333, 0.5, 0.3709], ["C", 0.5, 0.8333, 0.3709], ["C", 0.5, 0.3333, 0.3709], ["C", 0.6667, 0.6667, 0.3709], ["C", 0.8333, 0.0, 0.3709], ["C", 0.6667, 0.1667, 0.3709], ["C", 0.8333, 0.5, 0.3709], ["C", 0.0, 0.8333, 0.3709], ["C", 0.0, 0.3333, 0.3709], ["H", 0.1667, 0.6667, 0.3472], ["H", 0.3333, 0.0, 0.3472], ["H", 0.1667, 0.1667, 0.3472], ["H", 0.3333, 0.5, 0.3472], ["H", 0.5, 0.8333, 0.3472], ["H", 0.5, 0.3333, 0.3472], ["H", 0.6667, 0.6667, 0.3472], ["H", 0.8333, 0.0, 0.3472], ["H", 0.6667, 0.1667, 0.3472], ["H", 0.8333, 0.5, 0.3472], ["H", 0.0, 0.8333, 0.3472], ["H", 0.0, 0.3333, 0.3472], ["Si", 0.9992, 0.5006, 0.0007], ["Si", 0.1711, 0.8332, 0.9975], ["Si", 0.9998, 0.0011, 0.0001], ["Si", 0.1667, 0.3356, 0.0014], ["Si", 0.3364, 0.6658, 0.999], ["Si", 0.3314, 0.1705, 0.9996], ["Si", 0.5024, 0.5027, 0.0016], ["Si", 0.6717, 0.8358, 0.9983], ["Si", 0.5036, 0.012, 0.9962], ["Si", 0.6678, 0.3375, 0.0004], ["Si", 0.8352, 0.6687, 0.0011], ["Si", 0.8363, 0.1706, 0.0001], ["C", 0.1698, 0.6675, 0.0129], ["C", 0.3337, 0.0024, 0.0123], ["C", 0.1648, 0.1676, 0.0143], ["C", 0.3351, 0.5019, 0.0151], ["C", 0.5028, 0.8385, 0.0107], ["C", 0.5002, 0.3342, 0.0142], ["C", 0.6692, 0.6701, 0.0142], ["C", 0.8337, 0.0017, 0.0139], ["C", 0.6692, 0.1708, 0.0134], ["C", 0.8342, 0.5024, 0.0152], ["C", 0.0044, 0.8351, 0.0131], ["C", 0.001, 0.3359, 0.0146], ["Si", 0.1675, 0.6671, 0.0554], ["Si", 0.3334, 0.0001, 0.0549], ["Si", 0.1662, 0.1665, 0.056], ["Si", 0.3335, 0.5006, 0.0564], ["Si", 0.5007, 0.8348, 0.0545], ["Si", 0.4999, 0.3331, 0.056], ["Si", 0.6672, 0.6676, 0.056], ["Si", 0.833, 0.0, 0.0557], ["Si", 0.6667, 0.1669, 0.0554], ["Si", 0.8333, 0.5002, 0.0564], ["Si", 0.0014, 0.8338, 0.0555], ["Si", 0.9999, 0.3337, 0.0562], ["C", 0.1667, 0.5, 0.0698], ["C", 0.3333, 0.8333, 0.0698], ["C", 0.1667, 1.0, 0.0698], ["C", 0.3333, 0.3333, 0.0698], ["C", 0.5, 0.6667, 0.0698], ["C", 0.5, 0.1667, 0.0698], ["C", 0.6667, 0.5, 0.0698], ["C", 0.8333, 0.8333, 0.0698], ["C", 0.6667, 1.0, 0.0698], ["C", 0.8333, 0.3333, 0.0698], ["C", 0.0, 0.6667, 0.0698], ["C", 0.0, 0.1667, 0.0698], ["Si", 0.1667, 0.5, 0.1118], ["Si", 0.3333, 0.8333, 0.1118], ["Si", 0.1667, 1.0, 0.1118], ["Si", 0.3333, 0.3333, 0.1118], ["Si", 0.5, 0.6667, 0.1118], ["Si", 0.5, 0.1667, 0.1118], ["Si", 0.6667, 0.5, 0.1118], ["Si", 0.8333, 0.8333, 0.1118], ["Si", 0.6667, 1.0, 0.1118], ["Si", 0.8333, 0.3333, 0.1118], ["Si", 0.0, 0.6667, 0.1118], ["Si", 0.0, 0.1667, 0.1118], ["C", 0.1667, 0.6667, 0.1258], ["C", 0.3333, 0.0, 0.1258], ["C", 0.1667, 0.1667, 0.1258], ["C", 0.3333, 0.5, 0.1258], ["C", 0.5, 0.8333, 0.1258], ["C", 0.5, 0.3333, 0.1258], ["C", 0.6667, 0.6667, 0.1258], ["C", 0.8333, 0.0, 0.1258], ["C", 0.6667, 0.1667, 0.1258], ["C", 0.8333, 0.5, 0.1258], ["C", 0.0, 0.8333, 0.1258], ["C", 0.0, 0.3333, 0.1258], ["Si", 0.1667, 0.6667, 0.1678], ["Si", 0.3333, 0.0, 0.1678], ["Si", 0.1667, 0.1667, 0.1678], ["Si", 0.3333, 0.5, 0.1678], ["Si", 0.5, 0.8333, 0.1678], ["Si", 0.5, 0.3333, 0.1678], ["Si", 0.6667, 0.6667, 0.1678], ["Si", 0.8333, 0.0, 0.1678], ["Si", 0.6667, 0.1667, 0.1678], ["Si", 0.8333, 0.5, 0.1678], ["Si", 0.0, 0.8333, 0.1678], ["Si", 0.0, 0.3333, 0.1678], ["C", 1.0, 0.5, 0.1816], ["C", 0.1667, 0.8333, 0.1816], ["C", 0.0, 0.0, 0.1816], ["C", 0.1667, 0.3333, 0.1816], ["C", 0.3333, 0.6667, 0.1816], ["C", 0.3333, 0.1667, 0.1816], ["C", 0.5, 0.5, 0.1816], ["C", 0.6667, 0.8333, 0.1816], ["C", 0.5, 1.0, 0.1816], ["C", 0.6667, 0.3333, 0.1816], ["C", 0.8333, 0.6667, 0.1816], ["C", 0.8333, 0.1667, 0.1816], ["Si", 1.0, 0.5, 0.2237], ["Si", 0.1667, 0.8333, 0.2237], ["Si", 0.0, 0.0, 0.2237], ["Si", 0.1667, 0.3333, 0.2237], ["Si", 0.3333, 0.6667, 0.2237], ["Si", 0.3333, 0.1667, 0.2237], ["Si", 0.5, 0.5, 0.2237], ["Si", 0.6667, 0.8333, 0.2237], ["Si", 0.5, 1.0, 0.2237], ["Si", 0.6667, 0.3333, 0.2237], ["Si", 0.8333, 0.6667, 0.2237], ["Si", 0.8333, 0.1667, 0.2237], ["C", 0.1667, 0.6667, 0.2377], ["C", 0.3333, 0.0, 0.2377], ["C", 0.1667, 0.1667, 0.2377], ["C", 0.3333, 0.5, 0.2377], ["C", 0.5, 0.8333, 0.2377], ["C", 0.5, 0.3333, 0.2377], ["C", 0.6667, 0.6667, 0.2377], ["C", 0.8333, 0.0, 0.2377], ["C", 0.6667, 0.1667, 0.2377], ["C", 0.8333, 0.5, 0.2377], ["C", 0.0, 0.8333, 0.2377], ["C", 0.0, 0.3333, 0.2377], ["H", 0.1667, 0.6667, 0.2614], ["H", 0.3333, 0.0, 0.2614], ["H", 0.1667, 0.1667, 0.2614], ["H", 0.3333, 0.5, 0.2614], ["H", 0.5, 0.8333, 0.2614], ["H", 0.5, 0.3333, 0.2614], ["H", 0.6667, 0.6667, 0.2614], ["H", 0.8333, 0.0, 0.2614], ["H", 0.6667, 0.1667, 0.2614], ["H", 0.8333, 0.5, 0.2614], ["H", 0.0, 0.8333, 0.2614], ["H", 0.0, 0.3333, 0.2614], ["O", 0.7072, 0.3472, 0.8387], ["Ta", 0.5694, 0.7854, 0.724], ["O", 0.538, 0.569, 0.8148], ["O", 0.3363, 0.6452, 0.962], ["Ge", 0.8921, 0.4388, 0.8309], ["O", 0.0662, 0.0432, 0.7462], ["Ge", 0.6429, 0.0484, 0.667], ["Ge", 0.6545, 0.7342, 0.7978], ["O", 0.5049, 0.8916, 0.748], ["O", 0.7746, 0.887, 0.7363], ["O", 0.0487, 0.2922, 0.7545], ["Ta", 0.2123, 0.5938, 0.6818], ["O", 0.174, 0.3468, 0.9651], ["O", 0.9848, 0.3232, 0.9066], ["O", 0.8523, 0.1777, 0.9644], ["O", 0.7077, 0.3642, 0.642], ["Ge", 0.5104, 0.0679, 0.9196], ["Ge", 0.8407, 0.1843, 0.9259], ["Ge", 0.6636, 0.6696, 0.661], ["Ta", 0.0064, 0.9349, 0.7819], ["O", 0.4817, 0.032, 0.8052], ["O", 0.43, 0.1742, 0.9107], ["O", 0.6889, 0.8325, 0.9618], ["O", 0.9875, 0.7734, 0.759], ["Ge", 0.4064, 0.5057, 0.7861], ["O", 0.6376, 0.8832, 0.8037], ["Ge", 0.3349, 0.4863, 0.9491], ["Ge", 0.0667, 0.94, 0.8962], ["O", 0.1426, 0.1134, 0.9115], ["O", 0.5245, 0.3389, 0.7049], ["Ge", 0.2152, 0.1134, 0.8375], ["O", 0.8336, 0.7876, 0.8013], ["O", 0.1613, 0.7248, 0.6943], ["Ge", 0.6416, 0.3285, 0.7324], ["Ge", 0.0831, 0.1779, 0.6687], ["O", 0.0287, 0.5504, 0.7509], ["O", 0.1495, 0.334, 0.6458], ["O", 0.3219, 0.1819, 0.9642], ["O", 0.7991, 0.3055, 0.7233], ["O", 0.1748, 0.8221, 0.961], ["O", 0.039, 0.4178, 0.6972], ["O", 0.6667, 0.8229, 0.6431], ["O", 0.5141, 0.0453, 0.8759], ["O", 0.4145, 0.8754, 0.9191], ["Ge", 0.3135, 0.2211, 0.927], ["O", 0.1602, 0.8471, 0.8985], ["O", 0.7416, 0.1385, 0.774], ["O", 0.3967, 0.181, 0.8428], ["O", 0.9386, 0.1093, 0.6944], ["O", 0.3133, 0.6558, 0.6453], ["Ge", 0.5516, 0.0476, 0.7696], ["O", 0.8956, 0.8247, 0.9121], ["O", 0.2297, 0.2275, 0.6923], ["O", 0.3436, 0.3974, 0.917], ["O", 0.3142, 0.0199, 0.6952], ["O", 0.157, 0.8492, 0.6448], ["O", 0.9801, 0.4973, 0.9644], ["O", 0.3016, 0.3296, 0.775], ["Ge", 0.8456, 0.9103, 0.9393], ["O", 0.8181, 0.6777, 0.6441], ["Ta", 0.5597, 0.144, 0.8418], ["O", 0.3625, 0.6377, 0.7071], ["O", 0.8343, 0.6614, 0.9643], ["O", 0.3659, 0.1914, 0.6456], ["O", 0.918, 0.5784, 0.8066], ["O", 0.0712, 0.9791, 0.858], ["Ta", 0.83, 0.3827, 0.6755], ["O", 0.0021, 0.4997, 0.6464], ["O", 0.8623, 0.5195, 0.9115], ["O", 0.8161, 0.5205, 0.6927], ["O", 0.0093, 0.5209, 0.8604], ["O", 0.5142, 0.5174, 0.6442], ["Ge", 0.8315, 0.5076, 0.9493], ["O", 0.676, 0.3594, 0.964], ["O", 0.4962, 0.9828, 0.6428], ["O", 0.6091, 0.9162, 0.6926], ["O", 0.513, 0.0499, 0.9615], ["O", 0.9913, 0.8729, 0.6942], ["O", 0.7236, 0.4826, 0.7556], ["O", 0.1735, 0.0096, 0.8033], ["Ge", 0.0037, 0.4917, 0.8986], ["O", 0.5422, 0.6546, 0.7624], ["O", 0.6466, 0.1944, 0.6837], ["O", 0.5163, 0.1667, 0.7492], ["Ge", 0.3779, 0.2016, 0.6854], ["O", 0.4949, 0.5067, 0.9654], ["O", 0.8227, 0.0219, 0.914], ["Ge", 0.9057, 0.5905, 0.7685], ["Ge", 0.9787, 0.3824, 0.7364], ["O", 0.7364, 0.1197, 0.8382], ["O", 0.1778, 0.2534, 0.83], ["Ge", 0.9408, 0.9753, 0.7175], ["O", 0.2552, 0.5237, 0.7966], ["O", 0.8111, 0.1523, 0.6453], ["O", 0.0222, 0.0297, 0.6442], ["O", 0.9678, 0.3467, 0.8111], ["O", 0.9933, 0.9961, 0.9639], ["O", 0.1715, 0.6078, 0.9145], ["O", 0.6331, 0.677, 0.6978], ["Ge", 0.2317, 0.7857, 0.9265], ["Ge", 0.1494, 0.8765, 0.6828], ["O", 0.6944, 0.2006, 0.9158], ["Ta", 0.1193, 0.3191, 0.7963], ["Ge", 0.7797, 0.0668, 0.8061], ["O", 0.9485, 0.0806, 0.7971]]}, "structure_after_r2scan": {"lattice_angstrom": [[9.228, 5.328, 0.0], [-9.228, 5.328, 0.0], [0.0, 0.0, 45.027]], "sites_fractional": [["Si", 0.9984, 0.4994, 0.6097], ["Si", 0.1629, 0.8344, 0.609], ["Si", 0.0027, 0.0034, 0.6083], ["Si", 0.1624, 0.3309, 0.6092], ["Si", 0.3294, 0.6643, 0.6085], ["Si", 0.34, 0.1696, 0.61], ["Si", 0.4994, 0.4993, 0.6077], ["Si", 0.6654, 0.8296, 0.607], ["Si", 0.4961, 0.9948, 0.6071], ["Si", 0.6712, 0.3373, 0.6075], ["Si", 0.8306, 0.6671, 0.6079], ["Si", 0.8256, 0.1609, 0.6087], ["C", 0.1643, 0.6668, 0.5955], ["C", 0.3312, 0.9994, 0.5952], ["C", 0.1708, 0.1692, 0.5954], ["C", 0.3296, 0.4973, 0.5954], ["C", 0.4976, 0.829, 0.5941], ["C", 0.502, 0.3342, 0.5947], ["C", 0.6646, 0.6646, 0.5931], ["C", 0.8329, 0.9994, 0.5949], ["C", 0.6633, 0.1647, 0.5944], ["C", 0.8369, 0.5038, 0.5941], ["C", 0.998, 0.8346, 0.5949], ["C", 0.9953, 0.3302, 0.5958], ["Si", 0.1658, 0.6666, 0.5531], ["Si", 0.3327, 0.0001, 0.5529], ["Si", 0.168, 0.1675, 0.553], ["Si", 0.3324, 0.4992, 0.5529], ["Si", 0.4992, 0.8319, 0.5524], ["Si", 0.5002, 0.3333, 0.5527], ["Si", 0.6663, 0.6661, 0.552], ["Si", 0.8334, 1.0, 0.5527], ["Si", 0.6661, 0.1663, 0.5526], ["Si", 0.8346, 0.5011, 0.5526], ["Si", 0.9995, 0.8334, 0.5528], ["Si", 0.9987, 0.3325, 0.5531], ["C", 0.1667, 0.5, 0.5388], ["C", 0.3333, 0.8333, 0.5388], ["C", 0.1667, 1.0, 0.5388], ["C", 0.3333, 0.3333, 0.5388], ["C", 0.5, 0.6667, 0.5388], ["C", 0.5, 0.1667, 0.5388], ["C", 0.6667, 0.5, 0.5388], ["C", 0.8333, 0.8333, 0.5388], ["C", 0.6667, 1.0, 0.5388], ["C", 0.8333, 0.3333, 0.5388], ["C", 0.0, 0.6667, 0.5388], ["C", 0.0, 0.1667, 0.5388], ["Si", 0.1667, 0.5, 0.4968], ["Si", 0.3333, 0.8333, 0.4968], ["Si", 0.1667, 1.0, 0.4968], ["Si", 0.3333, 0.3333, 0.4968], ["Si", 0.5, 0.6667, 0.4968], ["Si", 0.5, 0.1667, 0.4968], ["Si", 0.6667, 0.5, 0.4968], ["Si", 0.8333, 0.8333, 0.4968], ["Si", 0.6667, 1.0, 0.4968], ["Si", 0.8333, 0.3333, 0.4968], ["Si", 0.0, 0.6667, 0.4968], ["Si", 0.0, 0.1667, 0.4968], ["C", 0.1667, 0.6667, 0.4828], ["C", 0.3333, 0.0, 0.4828], ["C", 0.1667, 0.1667, 0.4828], ["C", 0.3333, 0.5, 0.4828], ["C", 0.5, 0.8333, 0.4828], ["C", 0.5, 0.3333, 0.4828], ["C", 0.6667, 0.6667, 0.4828], ["C", 0.8333, 0.0, 0.4828], ["C", 0.6667, 0.1667, 0.4828], ["C", 0.8333, 0.5, 0.4828], ["C", 0.0, 0.8333, 0.4828], ["C", 0.0, 0.3333, 0.4828], ["Si", 0.1667, 0.6667, 0.4409], ["Si", 0.3333, 0.0, 0.4409], ["Si", 0.1667, 0.1667, 0.4409], ["Si", 0.3333, 0.5, 0.4409], ["Si", 0.5, 0.8333, 0.4409], ["Si", 0.5, 0.3333, 0.4409], ["Si", 0.6667, 0.6667, 0.4409], ["Si", 0.8333, 0.0, 0.4409], ["Si", 0.6667, 0.1667, 0.4409], ["Si", 0.8333, 0.5, 0.4409], ["Si", 0.0, 0.8333, 0.4409], ["Si", 0.0, 0.3333, 0.4409], ["C", 1.0, 0.5, 0.427], ["C", 0.1667, 0.8333, 0.427], ["C", 0.0, 0.0, 0.427], ["C", 0.1667, 0.3333, 0.427], ["C", 0.3333, 0.6667, 0.427], ["C", 0.3333, 0.1667, 0.427], ["C", 0.5, 0.5, 0.427], ["C", 0.6667, 0.8333, 0.427], ["C", 0.5, 1.0, 0.427], ["C", 0.6667, 0.3333, 0.427], ["C", 0.8333, 0.6667, 0.427], ["C", 0.8333, 0.1667, 0.427], ["Si", 1.0, 0.5, 0.3849], ["Si", 0.1667, 0.8333, 0.3849], ["Si", 0.0, 0.0, 0.3849], ["Si", 0.1667, 0.3333, 0.3849], ["Si", 0.3333, 0.6667, 0.3849], ["Si", 0.3333, 0.1667, 0.3849], ["Si", 0.5, 0.5, 0.3849], ["Si", 0.6667, 0.8333, 0.3849], ["Si", 0.5, 1.0, 0.3849], ["Si", 0.6667, 0.3333, 0.3849], ["Si", 0.8333, 0.6667, 0.3849], ["Si", 0.8333, 0.1667, 0.3849], ["C", 0.1667, 0.6667, 0.3709], ["C", 0.3333, 0.0, 0.3709], ["C", 0.1667, 0.1667, 0.3709], ["C", 0.3333, 0.5, 0.3709], ["C", 0.5, 0.8333, 0.3709], ["C", 0.5, 0.3333, 0.3709], ["C", 0.6667, 0.6667, 0.3709], ["C", 0.8333, 0.0, 0.3709], ["C", 0.6667, 0.1667, 0.3709], ["C", 0.8333, 0.5, 0.3709], ["C", 0.0, 0.8333, 0.3709], ["C", 0.0, 0.3333, 0.3709], ["H", 0.1667, 0.6667, 0.3472], ["H", 0.3333, 0.0, 0.3472], ["H", 0.1667, 0.1667, 0.3472], ["H", 0.3333, 0.5, 0.3472], ["H", 0.5, 0.8333, 0.3472], ["H", 0.5, 0.3333, 0.3472], ["H", 0.6667, 0.6667, 0.3472], ["H", 0.8333, 0.0, 0.3472], ["H", 0.6667, 0.1667, 0.3472], ["H", 0.8333, 0.5, 0.3472], ["H", 0.0, 0.8333, 0.3472], ["H", 0.0, 0.3333, 0.3472], ["Si", 0.9988, 0.4987, 0.0012], ["Si", 0.1704, 0.8304, 0.9982], ["Si", 0.9991, 0.9988, 0.0004], ["Si", 0.1655, 0.3328, 0.0018], ["Si", 0.3348, 0.6627, 0.9993], ["Si", 0.3304, 0.1679, 0.9998], ["Si", 0.5013, 0.5005, 0.0017], ["Si", 0.6708, 0.8331, 0.9989], ["Si", 0.5026, 0.0093, 0.9971], ["Si", 0.6671, 0.335, 0.0006], ["Si", 0.8342, 0.6661, 0.0014], ["Si", 0.8352, 0.1678, 0.0005], ["C", 0.1691, 0.6653, 0.0133], ["C", 0.3329, 0.0004, 0.0126], ["C", 0.1643, 0.1654, 0.0144], ["C", 0.3341, 0.4996, 0.0153], ["C", 0.5016, 0.836, 0.0108], ["C", 0.4994, 0.3321, 0.0141], ["C", 0.6683, 0.6675, 0.0144], ["C", 0.8331, 0.9997, 0.0141], ["C", 0.6686, 0.1686, 0.0137], ["C", 0.8336, 0.5003, 0.0153], ["C", 0.0035, 0.8329, 0.0132], ["C", 0.0, 0.3337, 0.0147], ["Si", 0.1673, 0.6666, 0.0555], ["Si", 0.3331, 0.9998, 0.055], ["Si", 0.166, 0.166, 0.056], ["Si", 0.3333, 0.5001, 0.0564], ["Si", 0.5004, 0.8342, 0.0546], ["Si", 0.4998, 0.3327, 0.0559], ["Si", 0.667, 0.667, 0.0561], ["Si", 0.8329, 0.9997, 0.0558], ["Si", 0.6667, 0.1668, 0.0556], ["Si", 0.8331, 0.4998, 0.0564], ["Si", 0.0012, 0.8333, 0.0555], ["Si", 0.9998, 0.3333, 0.0562], ["C", 0.1667, 0.5, 0.0698], ["C", 0.3333, 0.8333, 0.0698], ["C", 0.1667, 1.0, 0.0698], ["C", 0.3333, 0.3333, 0.0698], ["C", 0.5, 0.6667, 0.0698], ["C", 0.5, 0.1667, 0.0698], ["C", 0.6667, 0.5, 0.0698], ["C", 0.8333, 0.8333, 0.0698], ["C", 0.6667, 1.0, 0.0698], ["C", 0.8333, 0.3333, 0.0698], ["C", 0.0, 0.6667, 0.0698], ["C", 0.0, 0.1667, 0.0698], ["Si", 0.1667, 0.5, 0.1118], ["Si", 0.3333, 0.8333, 0.1118], ["Si", 0.1667, 1.0, 0.1118], ["Si", 0.3333, 0.3333, 0.1118], ["Si", 0.5, 0.6667, 0.1118], ["Si", 0.5, 0.1667, 0.1118], ["Si", 0.6667, 0.5, 0.1118], ["Si", 0.8333, 0.8333, 0.1118], ["Si", 0.6667, 1.0, 0.1118], ["Si", 0.8333, 0.3333, 0.1118], ["Si", 0.0, 0.6667, 0.1118], ["Si", 0.0, 0.1667, 0.1118], ["C", 0.1667, 0.6667, 0.1258], ["C", 0.3333, 0.0, 0.1258], ["C", 0.1667, 0.1667, 0.1258], ["C", 0.3333, 0.5, 0.1258], ["C", 0.5, 0.8333, 0.1258], ["C", 0.5, 0.3333, 0.1258], ["C", 0.6667, 0.6667, 0.1258], ["C", 0.8333, 0.0, 0.1258], ["C", 0.6667, 0.1667, 0.1258], ["C", 0.8333, 0.5, 0.1258], ["C", 0.0, 0.8333, 0.1258], ["C", 0.0, 0.3333, 0.1258], ["Si", 0.1667, 0.6667, 0.1678], ["Si", 0.3333, 0.0, 0.1678], ["Si", 0.1667, 0.1667, 0.1678], ["Si", 0.3333, 0.5, 0.1678], ["Si", 0.5, 0.8333, 0.1678], ["Si", 0.5, 0.3333, 0.1678], ["Si", 0.6667, 0.6667, 0.1678], ["Si", 0.8333, 0.0, 0.1678], ["Si", 0.6667, 0.1667, 0.1678], ["Si", 0.8333, 0.5, 0.1678], ["Si", 0.0, 0.8333, 0.1678], ["Si", 0.0, 0.3333, 0.1678], ["C", 1.0, 0.5, 0.1816], ["C", 0.1667, 0.8333, 0.1816], ["C", 0.0, 0.0, 0.1816], ["C", 0.1667, 0.3333, 0.1816], ["C", 0.3333, 0.6667, 0.1816], ["C", 0.3333, 0.1667, 0.1816], ["C", 0.5, 0.5, 0.1816], ["C", 0.6667, 0.8333, 0.1816], ["C", 0.5, 1.0, 0.1816], ["C", 0.6667, 0.3333, 0.1816], ["C", 0.8333, 0.6667, 0.1816], ["C", 0.8333, 0.1667, 0.1816], ["Si", 1.0, 0.5, 0.2237], ["Si", 0.1667, 0.8333, 0.2237], ["Si", 0.0, 0.0, 0.2237], ["Si", 0.1667, 0.3333, 0.2237], ["Si", 0.3333, 0.6667, 0.2237], ["Si", 0.3333, 0.1667, 0.2237], ["Si", 0.5, 0.5, 0.2237], ["Si", 0.6667, 0.8333, 0.2237], ["Si", 0.5, 1.0, 0.2237], ["Si", 0.6667, 0.3333, 0.2237], ["Si", 0.8333, 0.6667, 0.2237], ["Si", 0.8333, 0.1667, 0.2237], ["C", 0.1667, 0.6667, 0.2377], ["C", 0.3333, 0.0, 0.2377], ["C", 0.1667, 0.1667, 0.2377], ["C", 0.3333, 0.5, 0.2377], ["C", 0.5, 0.8333, 0.2377], ["C", 0.5, 0.3333, 0.2377], ["C", 0.6667, 0.6667, 0.2377], ["C", 0.8333, 0.0, 0.2377], ["C", 0.6667, 0.1667, 0.2377], ["C", 0.8333, 0.5, 0.2377], ["C", 0.0, 0.8333, 0.2377], ["C", 0.0, 0.3333, 0.2377], ["H", 0.1667, 0.6667, 0.2614], ["H", 0.3333, 0.0, 0.2614], ["H", 0.1667, 0.1667, 0.2614], ["H", 0.3333, 0.5, 0.2614], ["H", 0.5, 0.8333, 0.2614], ["H", 0.5, 0.3333, 0.2614], ["H", 0.6667, 0.6667, 0.2614], ["H", 0.8333, 0.0, 0.2614], ["H", 0.6667, 0.1667, 0.2614], ["H", 0.8333, 0.5, 0.2614], ["H", 0.0, 0.8333, 0.2614], ["H", 0.0, 0.3333, 0.2614], ["O", 0.7059, 0.3142, 0.8401], ["Ta", 0.5588, 0.7629, 0.7229], ["O", 0.521, 0.5223, 0.8108], ["O", 0.3313, 0.6391, 0.9623], ["Ge", 0.8895, 0.4099, 0.8313], ["O", 0.0555, 0.0092, 0.7462], ["Ge", 0.6356, 0.0357, 0.6672], ["Ge", 0.638, 0.6907, 0.7954], ["O", 0.4886, 0.8557, 0.7489], ["O", 0.7645, 0.8655, 0.7361], ["O", 0.0261, 0.2467, 0.7536], ["Ta", 0.2031, 0.5745, 0.6803], ["O", 0.1728, 0.3424, 0.9655], ["O", 0.9831, 0.3132, 0.908], ["O", 0.8484, 0.1726, 0.9648], ["O", 0.7015, 0.3572, 0.6426], ["Ge", 0.507, 0.0583, 0.9214], ["Ge", 0.8372, 0.1731, 0.9264], ["Ge", 0.6608, 0.6626, 0.6599], ["Ta", 0.994, 0.8949, 0.7809], ["O", 0.4683, 0.9941, 0.8056], ["O", 0.4273, 0.1635, 0.9111], ["O", 0.688, 0.8274, 0.9625], ["O", 0.9816, 0.7359, 0.7583], ["Ge", 0.3907, 0.4652, 0.782], ["O", 0.6218, 0.8369, 0.8048], ["Ge", 0.3319, 0.4807, 0.9491], ["Ge", 0.0647, 0.9256, 0.8971], ["O", 0.1405, 0.1011, 0.9113], ["O", 0.5116, 0.3149, 0.7071], ["Ge", 0.2074, 0.0782, 0.8363], ["O", 0.8169, 0.7436, 0.7984], ["O", 0.1528, 0.7049, 0.6944], ["Ge", 0.6321, 0.2933, 0.7316], ["Ge", 0.079, 0.1677, 0.6691], ["O", 0.0211, 0.5099, 0.7521], ["O", 0.1475, 0.3274, 0.6467], ["O", 0.3188, 0.1759, 0.9642], ["O", 0.7907, 0.2732, 0.7221], ["O", 0.1758, 0.8171, 0.9616], ["O", 0.0324, 0.3953, 0.6964], ["O", 0.6652, 0.8188, 0.6434], ["O", 0.5072, 0.0257, 0.8765], ["O", 0.4155, 0.8661, 0.9212], ["Ge", 0.3105, 0.2124, 0.927], ["O", 0.1593, 0.8343, 0.9001], ["O", 0.7274, 0.097, 0.7746], ["O", 0.3893, 0.1503, 0.8411], ["O", 0.9346, 0.0942, 0.6951], ["O", 0.3105, 0.65, 0.6452], ["Ge", 0.5379, 0.0129, 0.7701], ["O", 0.8938, 0.8138, 0.9131], ["O", 0.2232, 0.2121, 0.693], ["O", 0.3399, 0.3883, 0.9174], ["O", 0.3037, 0.002, 0.6955], ["O", 0.1519, 0.8358, 0.6448], ["O", 0.981, 0.4966, 0.9648], ["O", 0.2845, 0.2881, 0.7722], ["Ge", 0.8439, 0.9007, 0.94], ["O", 0.8157, 0.6697, 0.6443], ["Ta", 0.5537, 0.1132, 0.8417], ["O", 0.3533, 0.6174, 0.706], ["O", 0.8333, 0.6575, 0.9646], ["O", 0.361, 0.1818, 0.646], ["O", 0.9105, 0.5447, 0.8063], ["O", 0.0657, 0.9541, 0.8586], ["Ta", 0.8233, 0.3674, 0.6752], ["O", 0.9987, 0.491, 0.6468], ["O", 0.8639, 0.5116, 0.9117], ["O", 0.8124, 0.501, 0.6948], ["O", 0.0061, 0.5002, 0.8604], ["O", 0.5094, 0.5114, 0.6441], ["Ge", 0.8322, 0.5048, 0.9495], ["O", 0.6771, 0.3564, 0.9641], ["O", 0.4904, 0.9734, 0.643], ["O", 0.6005, 0.9045, 0.6935], ["O", 0.5116, 0.0479, 0.9624], ["O", 0.9816, 0.8513, 0.6943], ["O", 0.7152, 0.4416, 0.7564], ["O", 0.1581, 0.9665, 0.8033], ["Ge", 0.0033, 0.4809, 0.899], ["O", 0.5282, 0.6208, 0.7596], ["O", 0.6322, 0.1808, 0.6833], ["O", 0.5079, 0.1339, 0.7493], ["Ge", 0.3699, 0.1841, 0.6855], ["O", 0.4922, 0.504, 0.9656], ["O", 0.8212, 0.0119, 0.9147], ["Ge", 0.8978, 0.5536, 0.7682], ["Ge", 0.9697, 0.3471, 0.7349], ["O", 0.7235, 0.0777, 0.8381], ["O", 0.1705, 0.2176, 0.8277], ["Ge", 0.9313, 0.9546, 0.7172], ["O", 0.242, 0.4839, 0.794], ["O", 0.8059, 0.1462, 0.6462], ["O", 0.0183, 0.0207, 0.6446], ["O", 0.9631, 0.3132, 0.8124], ["O", 0.9918, 0.9921, 0.9642], ["O", 0.1721, 0.5973, 0.9146], ["O", 0.6299, 0.6622, 0.6968], ["Ge", 0.2319, 0.7735, 0.9279], ["Ge", 0.1408, 0.8573, 0.6828], ["O", 0.6902, 0.1873, 0.9157], ["Ta", 0.1047, 0.2792, 0.7948], ["Ge", 0.7631, 0.0206, 0.8062], ["O", 0.9338, 0.0377, 0.7974]]}, "definitions": "The barrier for holes is the channel's valence edge less the insulator's, and that for electrons is the insulator's conduction edge less the channel's. By our own rule, the glass's valence edge passes over one filled level for every 20 anions, which in oxides usually puts it 0.2 to 0.7 eV under the highest, and with nitrogen can put it further. Its conduction edge passes over up to as many empty levels that are spread over fewer than ten atoms.", "run_times": ["r²SCAN and HSE06 on the channel's crystal (8 atoms): 8 s on 16 vCPUs (Intel Xeon).", "melt, quench and vibrations of the glass with PET-MAD, 6 runs (124 atoms): 3,157 to 3,277 s each on 4 vCPUs (AMD EPYC).", "r²SCAN relaxation of the glass in the DFT code, 6 runs (124 atoms): 224 to 612 s each on 16 vCPUs (AMD EPYC).", "levels of the glass in the DFT code, once with HSE06 and twice with dielectric-dependent PBE0, 6 runs (124 atoms): 519 to 824 s each on 16 vCPUs (AMD EPYC).", "melt and quench of the insulator on the channel with PET-MAD, 10 runs (273 atoms): 649 to 1,565 s each on 16 vCPUs (AMD EPYC, Intel Xeon).", "r²SCAN relaxation of the stack in the DFT code, 10 runs (369 atoms): 189 to 391 s each on 16 vCPUs (AMD EPYC, Intel Xeon)."]}